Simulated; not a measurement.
{"formula": "RbHg2MnCl8", "space_group": "P-1", "property": "altermagnetism and spin splitting", "method": {"name": "r²SCAN+U+rVV10 (U = 1.7 eV on Mn)", "program": "dft", "known_error": "Its classing of a given order agreed with a second analysis for all 137 antiferromagnets in our tests, so it is as sure as the calculated order and structure."}, "notes": ["These values belong to the calculated collinear order, which may well not be the real one, and another order would have others.", "In the calculated order, spins are opposed in all of the Mn–Mn pairs at 6.23 Å and in none at 6.34 Å. The real crystal's pattern can be another.", "The values leave out spin–orbit coupling.", "The remaining notes are on the crystal's structure and ground state.", "In our tests on five chlorides and bromides, the gap in r²SCAN with a U was up to 1.5 eV too narrow.", "r²SCAN+U+rVV10 can choose the wrong magnetic order, or give one to a crystal that really has none."], "caution": "The crystal's structure or ground state is in some doubt; see the notes after the results.", "structure": {"cell": {"a": 6.342, "b": 6.227, "c": 8.505, "alpha": 71.75, "beta": 80.28, "gamma": 79.7}, "sites": [["Rb", "1a", 0, 0, 0], ["Hg", "2i", 0.4715, 0.5209, 0.7698], ["Mn", "1g", 0, 0.5, 0.5], ["Cl", "2i", 0.0723, 0.5668, 0.7748], ["Cl", "2i", 0.2518, 0.7469, 0.3468], ["Cl", "2i", 0.2637, 0.198, 0.5342], ["Cl", "2i", 0.5165, 0.7999, 0.9124]], "relaxed_in": "r²SCAN+U+rVV10 (U = 1.7 eV on Mn)", "starting_structure": "a calculated one from the Alexandria database"}, "values": {"is_altermagnet": false, "largest_spin_moment_within_a_sphere_μB": 3.74}, "ground_state": {"method": "r²SCAN+U+rVV10", "program": "dft", "energy_above_hull_meV_per_atom": 45, "magnetic_order": "antiferromagnetic", "kind_of_order_is_decided_in_this_method": false}, "notes_on_the_results": {"notes": ["It isn't an altermagnet, since a translation takes one spin's atoms to the other's, which makes the two spins' bands the same at every k-point. None of the orders that were searched is one.", "The remaining notes are on the crystal's structure and ground state.", "The crystal's relaxation moved far from the starting structure.", "The magnetic order is undecided, since the lowest states are too close to rank with confidence.", "The gap depends on the order: in r²SCAN+U+rVV10 and on the same k-points, another state, with a net moment of 4.0 μB per formula unit, has a gap that is 0.27 eV narrower."]}}